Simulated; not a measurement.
{"formula": "Cs4IrO4", "space_group": "I4/m", "property": "band gap", "method": {"name": "HSE06, without phonons or spin–orbit coupling", "program": "dft", "known_error": "In our one test on a magnet of a 4d or 5d metal HSE06's gap was about 2 eV wider than the measured one, and in 44 magnetic insulators of 3d metals it missed by 0.7 eV on average."}, "notes": ["Whether the gap is direct is judged in the zone of the magnetic cell, which is twice as large as the crystal's primitive cell and folds its bands.", "Spin–orbit coupling, which is left out, may change this gap.", "The remaining notes are on the crystal's structure and ground state.", "The magnetic orders were compared without spin–orbit coupling, which is strong on Ir, and can change which is lowest.", "r²SCAN+rVV10 can choose the wrong magnetic order, or give one to a crystal that really has none."], "structure": {"cell": {"a": 8.577, "c": 5.827}, "sites": [["Cs", "8h", 0.2038, 0.402, 0], ["Ir", "2a", 0, 0, 0], ["O", "8h", 0.069, 0.7871, 0]], "relaxed_in": "r²SCAN+rVV10", "starting_structure": "a calculated one from the Alexandria database"}, "values": {"band_gap_eV": 2.27, "gap_type": "indirect", "least_direct_gap_eV": 2.35, "band_gap_with_spin_orbit_eV": null}, "ground_state": {"method": "r²SCAN+rVV10", "program": "dft", "energy_above_hull_meV_per_atom": 9, "band_gap_eV": 0.97, "band_gap_with_spin_orbit_eV": 0.86, "magnetic_order": "antiferromagnetic"}, "notes_on_the_results": {"notes": ["HSE06 with spin–orbit coupling isn't set up here for magnets. The change that the coupling makes in r²SCAN+rVV10 would leave a gap of 2.17 eV, but what it does to this partly filled shell there needn't hold in HSE06.", "The remaining notes are on the crystal's structure and ground state.", "The crystal lies 9 meV per atom above another structure of this formula, one from the Materials Project in space group C2/m."]}, "run_times": {"this_property": ["HSE06 single point with band energies (18 atoms, 18 k-points, bands at 9 k-points, spin-polarised): 68 s on 16 vCPUs (Intel Xeon)."]}}